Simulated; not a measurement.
{"material": "amorphous SiO₂/largely crystalline HfO₂ with an oxide layer of 75% W and 25% Nb", "family": "dipole layers between amorphous silica and largely crystalline hafnia", "design": {"dopant": "W", "codopant": "Nb", "share": 25}, "added_cations_1e14_per_cm2": {"Nb": 1.81, "W": 5.44}, "method": "Learned potentials made this structure. NEP89 quenched the two films, and PET-MAD relaxed them, and then, with every mass set to 25 u, melted the middle of the stack at 5000 K, held it at 3200 K for 4.5 ps, cooled it to 1400 K in 9 ps and then to 100 K, and relaxed it. r²SCAN in our DFT code at 500 eV (PAW, Γ point, dipole correction) then relaxed it for up to 12 steps, towards 0.12 eV/Å. Atoms tagged 0 stayed where the potentials put them, and those tagged 2 moved as one body. The undoped stacks' and crystalline oxides' values were calculated beforehand in our DFT code, with the same PAW files. A threshold shift is the vacuum step of a blank, which is the same stack with a layer of HfO₂, less this stack's.", "check_against_measurements": {"summary": "This method missed its check against measured shifts twice. At first, against the stack with no layer, only three of La, Al, Y, Mg and Sc had the right sign, where four were asked. The blank was brought in after that, and Ti, Ta, Sr and three lanthanides were tried, the last with Y standing in for them in the melt. Differences between layers were then 0.32 V off (root mean square), where 0.25 was allowed and predicting no change gives 0.44. Against the blank, ten of the 11 shifts were too negative, and two of the three measured as positive weren't reproduced. The most negative shift was about twice the largest reported for it, and for the four new elements with negative measured shifts, differences were no better than predicting none. So the check supports a large change's direction, and not its size. Most measured doses are unknown, and two values are inferred from abstracts. The other elements, and the gap, thickness and energy, are unchecked.", "properties": {"threshold shift": {"bar": "missed, with differences between layers 0.32 V off, where 0.25 was allowed and predicting no change gives 0.44, and two of three measured positive shifts not reproduced", "least_change_taken_as_resolved": "0.75 V"}}}, "limits": "There is no silicon channel, gate metal or fixed charge, and the layer was put at the interface by hand. The potentials have no explicit long-range electrostatics. PET-MAD's energies favour large dipoles more than r²SCAN's do, so it probably exaggerates differences between layers. The slab's free faces can set its gap. The melt's height is fixed by an assumed volume for each oxide, which the added thickness mostly repeats.", "zero_of_the_shifts": "The blank only adds HfO₂ to HfO₂, which should shift nothing, yet its vacuum step lies 0.26 ± 0.05 V from that of the stack with no layer, for an unknown cause. So the zero of these shifts is unsure by about that much, and those from the blank were mostly more negative than the measured ones. This layer's mean shift is negative from the blank and positive from the stack with no layer, so the calculation doesn't show which way it moves a threshold.", "cells": 127, "threshold_shift_V": {"mean": -0.154, "standard_error": 0.077}, "added_thickness_angstrom": {"mean": 4.147, "standard_error": 0.025}, "slab_gap_r2SCAN_plus_HSE06_opening_eV": {"mean": 3.826, "standard_error": 0.052}, "energy_per_cation_from_crystalline_oxide_eV": {"mean": 0.109, "standard_error": 0.034}, "single_cells_shifts_V": [0.32, -0.04, 0.92, -1.45, 0.41, -0.98, -0.91, -1.02, 0.26, 0.49, -0.75, -2.13, -0.18, 0.82, -0.76, -0.59, -0.43, 1.12, 0.14, -0.14, -0.19, -0.38, 0.68, -0.14, 1.18, -1.89, -0.81, 0.23, -0.85, 0.08, -0.07, -0.43, 0.61, 0.35, -0.52, -1.84, 0.36, -0.82, -0.06, -0.12, 0.73, -0.03, -0.24, 0.51, -1.71, 0.46, -0.04, 0.09, 0.02, -0.03, 0.34, -2.06, 0.25, -0.22, 0.84, -0.31, -0.78, -0.42, -1.23, -0.26, 0.18, 0.91, -1.38, -1.01, 0.81, 2.26, -0.21, 0.81, -1.16, 0.04, 0.98, 0.51, -0.39, -0.06, -2.22, -0.7, -0.75, -0.41, 0.35, -0.21, 0.64, -0.41, -0.82, -0.26, 0.71, 0.14, 1.04, -0.16, -0.1, -1.12, -0.49, 1.28, -0.95, -0.01, 0.22, -0.94, 0.99, 0.94, -1.4, -1.21, -0.58, 0.52, 0.04, 1.94, 0.88, 0.32, -1.02, -0.78, 0.28, -0.05, -0.53, -0.21, -0.99, 2.99, 0.21, -1.45, 0.79, -0.23, -0.44, -0.24, -0.23, 1.13, -0.85, -1.52, -0.25, -0.27, -1.81], "report": "Means over 127 cells, each ± its standard error. Learned potentials melted, quenched and relaxed them, and r²SCAN relaxed their middles further.\nLeft out: 1 because the gap was under 0.2 eV.\nThreshold shift from the blank: −0.15 ± 0.08 V. Single cells scatter by 0.87 V, with quartiles of −0.75, −0.16 and +0.35 V.\nThat is a dipole of −0.06 ± 0.03 D for each added cation, counted positive where the hafnia's side is positive.\nFrom the stack with no layer, the shift would be +0.11 ± 0.08 V. The check against measurements didn't settle which zero is better. The two zeros give opposite signs here.\nFormal ionic charges on the same atoms, with no electronic screening, would give +0.71 ± 0.45 V from the blank.\nIn 4 of the cells, HSE06 at fixed atoms moves the shift by −0.03 ± 0.01 V. That isn't included.\nNo measured shift was compared for Nb.\nNo measured shift was compared for W.\nNb: effective coordination number 4.7, with Nb–O bonds of 1.92 Å. Of its oxygens, 18% also bind Si and 46% Hf. Its depths have a standard deviation of 2.0 Å.\nW: effective coordination number 4.4, with W–O bonds of 1.83 Å. Of its oxygens, 12% also bind Si and 51% Hf. Its depths have a standard deviation of 1.8 Å.\nAgainst the stack with no layer, Si–O–Si bridges change by +1.2 ± 0.2 a cell, and oxygens on just one Si by −2.3 ± 0.4. Against the blank, whose HfO₂ itself opens about two bridges, they change by +3.2 ± 0.2 and −6.4 ± 0.3.\nThickness added to the stack with no layer: +4.15 ± 0.02 Å. The melt was held 3.90 Å taller, by an assumed 53.8 Å³ for each added cation with its oxygen, so this thickness mostly repeats an input.\nGap of the whole slab: 3.83 ± 0.05 eV, against 5.09 in the blank. It is r²SCAN's mean of 2.73 eV, plus the 1.09 eV that HSE06 adds in 4 of the cells.\nIn r²SCAN the highest filled state lies 95% on O, with 44% in the two unmelted outer layers. In r²SCAN the lowest empty state lies 49% on W, 37% on O, 10% on Nb, with 1% in the two unmelted outer layers. A state's shares are as our DFT code divides it among the atoms, and another division would give other shares.\nEnergy to take in a cation from Nb₂O₅ (space group 15, relaxed in r²SCAN in VASP) and WO₃ (space group 14, relaxed in r²SCAN in VASP): +0.11 ± 0.03 eV. It includes what the fast quench leaves in the glass.\nr²SCAN's root mean square force on the melted atoms was 0.19 eV/Å before it relaxed them. The largest force left in a cell has a median of 0.10 eV/Å, and is at most 1.98.", "run_times": ["melt and quench of 2 cells with the learned potential PET-MAD, 64 runs (175 atoms): 2,221 to 6,387 s each on 4 vCPUs (AMD EPYC, Intel Xeon).", "r²SCAN relaxation in our DFT code, 128 runs (175 atoms): 112 to 1,471 s each on 16 vCPUs (AMD EPYC, Intel Xeon).", "HSE06 single point in our DFT code, 4 runs (175 atoms): 628 to 1,194 s each on 16 vCPUs (AMD EPYC, Intel Xeon)."]}